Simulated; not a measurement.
{"film": "amorphous In–Ga–Zn oxide (In:Ga:Zn = 1:3:6)", "defect": "an oxygen vacancy", "method": "Plane-wave PAW DFT in VASP 6.6.1, with the potentials In_d, Ga_d_GW, Zn, O and H, at 450 eV, in a periodic amorphous cell of about 72 metal atoms, made self-consistent at the one k-point (¼, ¼, ¼). Each run begins with a rough one in PBEsol, which in a charged cell gives a BRMIX warning, as it starts from neutral atoms. Every run is a single point at a structure that r²SCAN relaxed in our DFT code, in a cell that a learned potential had quenched. A defect's structure is a minimum from a search about one site. It needn't be the lowest there, nor its charge the stable one. The cell has one defect for about 100 O, and a uniform background cancels any charge. Its O are matched to the perfect film's by the least movement, which also names any vacant site, and a distance from the defect is from the nearest of that site and its H. The O K edge is the absorption of X-rays by one O's 1s electron, in the dipole approximation, as the mean of three polarisations. The cell is made self-consistent, without spin, with a whole 1s electron or half of one taken from that O and from the cell, in the meta-GGA r²SCAN or LAK. With that density held, the empty levels are found at four special k-points. A line's energy is its level, plus the cost in total energy of the whole hole in the same functional, plus one constant for each method, which puts crystalline ZnO's highest peak at 537.6 eV, the median of seven published spectra, which span 1.1 eV. Lines are Gaussians, 1 eV wide at half height, and there are no vibrations or excitations of a second electron. Everything is for 528 to 548 eV. The edge is where the cross-section first reaches 0.25 Mb, the mean energy is weighted by it, and a peak is a maximum that stands out by 3% of the highest. An initial-state shift is the depth of r²SCAN's 1s level with no hole, less the mean in the perfect cell. For that, the levels of the half of the atoms that lie furthest from the defect are aligned with the perfect cell's. The O is the hydroxyl's, or at a vacancy the one within 4 Å whose level the vacancy changes most, up or down. It's compared with the O at the same site of the perfect film. A film's spectrum would be the mean over all its O. The initial-state shifts aren't corrected for the charged defect's periodic images or background. In, Ga and Zn count as bonded to O within 2.65, 2.35 and 2.5 Å, and to H within 2.45, 2.2 and 2.25, and H to O within 1.3.", "film's_making": "The film is modelled by 8 cubic, periodic and stoichiometric cells of 154 atoms, with no surface and no hydrogen of their own. A learned potential cooled each from a melt, at 10 K/ps from 1,900 to 700 K, at no pressure. r²SCAN relaxed the cells to zero pressure, though a cube keeps a shear stress of about 1 GPa, and aged them: it put a vacancy (neutral, and +2) or a proton at each O, or a hydride beside each metal atom, relaxed, undid that and relaxed again, and kept any form that was over 0.04 eV lower with no O–O or metal–metal bond. A wider search can still find lower ones. A sputtered or ALD film isn't made so, and its structure may differ.", "known_errors": "At three sites in r²SCAN with a whole hole, a 3×3×3 mesh in place of the four k-points changed the cross-section by 1% on average, and moved the edge and peaks by at most 0.1 eV, though a faint peak can come or go. No larger cell was tried, and no second code has repeated a spectrum.", "lab_check": "Six measured peaks of crystalline β-Ga₂O₃, In₂O₃ and Mg(OH)₂ were compared with our nearest ones. On the scale that we had fixed beforehand, from the highest peaks of ZnO and MgO, r²SCAN's with a whole hole were 1.0 eV off on average, or 30% of the peaks' spacing, which misses our bar of 15%. That matched different peaks of MgO, so after seeing the spectra we set the scale here on ZnO alone. On it the miss is 0.5 eV (15%) with a whole hole in either functional, which is no fresh test. Half a hole does as well on the oxides, but gives no separate first peak in the hydroxide. The heights weren't checked, and we found no measured spectrum of a film like these or of a defect.", "series": "O K edges: oxygen vacancies in amorphous In–Ga–Zn oxide (In:Ga:Zn = 1:3:6)", "cell": {"name": "cell 3, site 120", "atoms_with_no_defect": "In7 Ga21 Zn42 O84", "side_Å": 12.53, "film's_density_g/cm³": 5.44}, "charge": "+2", "metals_about_the_vacant_site_in_the_perfect_film": "GaZn3", "atoms_within_4_Å_of_the_defect_or_described_below,_by_their_numbers_in_this_cell,_xyz_in_Å": "the vacant site: 0.00 0.00 0.00; Zn 52: -1.27 1.79 -0.42; Ga 8: 2.06 1.41 -0.04; O 118: 0.52 2.44 -0.12; Zn 60: -1.40 -0.87 -1.95; O 111: -2.43 0.43 -1.02; O 99: 1.16 -2.38 0.41; Zn 32: 0.02 -1.96 1.89; O 115: 2.24 0.61 -1.70; O 88: 0.56 -0.31 2.81; O 129: -1.87 -1.86 1.58; O 70: -0.37 0.09 -3.15; O 145: -1.50 -2.57 -1.28; O 124: 2.85 0.60 1.44; Zn 69: 0.77 -3.00 -1.30; O 91: -1.01 2.45 2.44; Ga 24: -0.46 1.09 3.46; Ga 14: 2.39 -0.41 2.98; In 5: 1.64 -0.45 -3.45; O 84: -3.34 0.61 1.84; Ga 12: -2.29 -3.12 0.32; O 81: -2.02 3.44 0.27; Ga 21: -3.98 0.38 0.17", "O": "atom 118", "is": "the most changed O within 4 Å", "neighbours_(and_how_many_O_each_metal_has)": "Ga at 1.86 Å (4 O), Zn at 1.92 Å (3 O), Zn at 2.13 Å (4 O), In at 2.29 Å (6 O)", "from_the_defect_Å": 2.5, "in_the_perfect_film": "Ga at 1.87 Å (4 O), Zn at 1.96 Å (4 O), In at 2.17 Å (6 O), Zn at 2.24 Å (5 O)", "moved_from_there_Å": 0.31, "initial-state_shift_in_r²SCAN_eV": 0.96, "of_which_the_change_from_the_perfect_film_eV": 0.87, "absorption_in_the_perfect_film": {"cross-section_in_Mb_at_every_0.5_eV_from_528_eV": {"r²SCAN, whole hole": "0.00 0.00 0.00 0.00 0.00 0.00 0.01 0.06 0.20 0.42 0.63 0.83 1.03 1.14 1.12 0.90 0.68 0.57 0.56 0.63 0.69 0.80 0.86 0.77 0.64 0.57 0.55 0.52 0.47 0.47 0.45 0.40 0.40 0.40 0.39 0.38 0.40 0.37 0.31 0.30 0.29", "r²SCAN, half a hole": "0.00 0.00 0.00 0.00 0.00 0.01 0.04 0.12 0.24 0.37 0.52 0.68 0.94 1.23 1.21 0.97 0.79 0.71 0.70 0.70 0.76 0.91 1.02 0.96 0.83 0.77 0.74 0.68 0.66 0.62 0.55 0.52 0.51 0.52 0.50 0.48 0.45 0.39 0.36 0.35 0.34", "LAK, whole hole": "0.00 0.00 0.00 0.00 0.00 0.00 0.02 0.07 0.23 0.44 0.67 0.92 1.12 1.13 1.03 0.79 0.61 0.53 0.53 0.59 0.65 0.76 0.81 0.72 0.60 0.54 0.52 0.50 0.46 0.46 0.45 0.41 0.41 0.41 0.40 0.39 0.39 0.35 0.30 0.29 0.28"}, "peaks_in_eV_(and_Mb)": {"r²SCAN, whole hole": "534.7 (1.15), 538.9 (0.86)", "r²SCAN, half a hole": "534.7 (1.27), 539.1 (1.02)", "LAK, whole hole": "534.2 (1.14), 538.9 (0.82)"}, "edge_eV": {"r²SCAN, whole hole": 532.12, "r²SCAN, half a hole": 532.04, "LAK, whole hole": 532.06}, "mean_energy_eV": {"r²SCAN, whole hole": 538.71, "r²SCAN, half a hole": 539.04, "LAK, whole hole": 538.65}}, "absorption_with_the_defect": {"cross-section_in_Mb_at_every_0.5_eV_from_528_eV": {"r²SCAN, whole hole": "0.00 0.00 0.00 0.00 0.00 0.00 0.01 0.05 0.12 0.37 0.83 1.20 1.37 1.30 1.05 0.80 0.62 0.44 0.36 0.38 0.45 0.56 0.62 0.66 0.68 0.63 0.57 0.49 0.47 0.46 0.48 0.48 0.42 0.42 0.43 0.46 0.49 0.49 0.48 0.46 0.41", "r²SCAN, half a hole": "0.00 0.00 0.00 0.00 0.00 0.00 0.01 0.05 0.17 0.39 0.66 0.99 1.28 1.47 1.40 1.12 0.79 0.57 0.50 0.51 0.56 0.60 0.64 0.73 0.79 0.77 0.65 0.60 0.58 0.61 0.63 0.56 0.53 0.52 0.53 0.55 0.55 0.55 0.56 0.52 0.45", "LAK, whole hole": "0.00 0.00 0.00 0.00 0.00 0.00 0.03 0.09 0.18 0.49 0.97 1.27 1.36 1.19 0.88 0.69 0.55 0.39 0.34 0.37 0.44 0.53 0.58 0.63 0.64 0.59 0.55 0.49 0.45 0.44 0.48 0.47 0.42 0.42 0.44 0.47 0.49 0.47 0.46 0.43 0.38"}, "peaks_in_eV_(and_Mb)": {"r²SCAN, whole hole": "534.1 (1.37), 539.8 (0.68), 546.2 (0.49)", "r²SCAN, half a hole": "534.6 (1.48), 540.2 (0.80), 542.8 (0.63)", "LAK, whole hole": "533.9 (1.37), 539.8 (0.64), 543.2 (0.48), 545.9 (0.49)"}, "edge_eV": {"r²SCAN, whole hole": 532.32, "r²SCAN, half a hole": 532.21, "LAK, whole hole": 532.17}, "mean_energy_eV": {"r²SCAN, whole hole": 538.91, "r²SCAN, half a hole": 539.12, "LAK, whole hole": 538.82}}, "change_from_the_perfect_film_eV": {"edge": {"r²SCAN, whole hole": 0.2, "r²SCAN, half a hole": 0.17, "LAK, whole hole": 0.11}, "mean energy": {"r²SCAN, whole hole": 0.2, "r²SCAN, half a hole": 0.09, "LAK, whole hole": 0.17}}, "run_times": ["r²SCAN ground state, with core levels and field gradients, in VASP, 2 runs (153 to 154 atoms): 355 to 485 s each on 16 vCPUs (AMD EPYC).", "r²SCAN single point with a core hole, and its absorption at that density, in VASP, 2 runs (153 to 154 atoms): 1,715 to 1,986 s each on 16 vCPUs (AMD EPYC, Intel Xeon).", "r²SCAN single point with half a core hole, and its absorption at that density, in VASP, 2 runs (153 to 154 atoms): 1,763 to 2,142 s each on 16 vCPUs (AMD EPYC, Intel Xeon).", "LAK single point with a core hole, and its absorption at that density, in VASP, 2 runs (153 to 154 atoms): 2,183 to 2,725 s each on 16 vCPUs (AMD EPYC).", "LAK ground state, with core levels and field gradients, in VASP, 2 runs (153 to 154 atoms): 636 to 718 s each on 16 vCPUs (Intel Xeon)."]}